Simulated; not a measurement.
{"formula": "Sc5CuGa4", "space_group": "P4/mmm", "property": "electric field gradients and quadrupole couplings", "method": {"name": "r²SCAN", "program": "dft", "known_error": "In our tests on 74 crystals, 83 quadrupole couplings of various elements lay typically 10% from the measured ones, and within 25% four times in five, though small ones can be far off."}, "notes": ["The gradients are for atoms at rest. Vzz is the tensor's principal value of largest size. A coupling is the size of eQVzz/h, for the isotope's tabulated quadrupole moment Q (Stone, IAEA, INDC(NDS)-0833, 2021). A site's number counts its element's sites in the structure's order."], "values": {"sites": {"Sc1": {"Vzz_1e21_V_per_m2": 0.42, "asymmetry": 0.0, "isotope": "45Sc", "quadrupole_coupling_size_MHz": 2.26, "highest_NQR_line_MHz": 0.484}, "Sc2": {"Vzz_1e21_V_per_m2": 0.28, "asymmetry": 0.0, "isotope": "45Sc", "quadrupole_coupling_size_MHz": 1.47, "highest_NQR_line_MHz": 0.315}, "Sc3": {"Vzz_1e21_V_per_m2": 0.11, "asymmetry": 0.0, "isotope": "45Sc", "quadrupole_coupling_size_MHz": 0.592, "highest_NQR_line_MHz": 0.127}, "Cu": {"Vzz_1e21_V_per_m2": 1.14, "asymmetry": 0.0, "Vzz_axis": "along c", "isotope": "63Cu", "quadrupole_coupling_size_MHz": 6.06, "highest_NQR_line_MHz": 3.03}, "Ga1": {"Vzz_1e21_V_per_m2": -3.82, "asymmetry": 0.0, "isotope": "69Ga", "quadrupole_coupling_size_MHz": 15.8, "highest_NQR_line_MHz": 7.89}, "Ga2": {"Vzz_1e21_V_per_m2": -4.35, "asymmetry": 0.0, "isotope": "69Ga", "quadrupole_coupling_size_MHz": 18.0, "highest_NQR_line_MHz": 9.0}}}, "structure": {"cell": {"a": 3.221, "c": 17.657}, "sites": [["Sc", "1a", 0, 0, 0], ["Sc", "2g", 0, 0, 0.2057], ["Sc", "2g", 0, 0, 0.4088], ["Cu", "1d", 0.5, 0.5, 0.5], ["Ga", "2h", 0.5, 0.5, 0.1029], ["Ga", "2h", 0.5, 0.5, 0.3086]], "relaxed_in": "r²SCAN", "starting_structure": "a calculated one from the Alexandria database"}, "ground_state": {"method": "r²SCAN", "program": "dft", "energy_above_hull_meV_per_atom": 59, "magnetic_order": "none"}, "notes_on_the_results": {"notes": ["By Löwdin's projections, Cu's d orbitals hold 9.68 electrons, and dxy + dx²−y² − (dxz + dyz)/2 − dz² is −0.02, with z along the axis of Vzz. These counts move charge from anions to cations, so they compare only between sites with like neighbours, and to about 0.03 electron. A positive imbalance makes Vzz more positive, but uneven p orbitals, which aren't counted, often outweigh it.", "At Sc1, Sc2, Sc3, Ga1 and Ga2, a coarser mesh of k-points may change the gradient by up to a quarter, or by 0.04 × 10²¹ V/m² where it is small."]}, "run_times": {"this_property": ["r²SCAN single point with electric field gradients (10 atoms, 2,166 k-points): 22 s on 16 vCPUs (AMD EPYC).", "r²SCAN single point with electric field gradients (10 atoms, 1,024 k-points): 37 s on 4 vCPUs (AMD EPYC).", "r²SCAN single point (10 atoms, 484 k-points): 26 s on 4 vCPUs (AMD EPYC).", "Together these used 10 vCPU-minutes."]}}